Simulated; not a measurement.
{"formula": "Li2MnSiO4", "space_group": "Pmn2_1", "property": "orbital make-up of the electronic states", "method": {"name": "r²SCAN+U (U = 1.7 eV on Mn), with Löwdin's projections of the states", "program": "our DFT code", "known_error": "In our tests on eleven compounds of Cr to Ni, VASP's U, which acts on other orbitals than our DFT code's, gave the d states 1 to 9 points more of the valence edge, in one made the lowest empty state another band's, and moved the d states' centre up by up to 0.4 eV and the anion's p down by up to 0.6 in the five where those were compared, while another choice of orbitals often changes a share by 10 to 60% of itself."}, "notes": ["Our DFT code projects the states on free atoms' orbitals, made orthogonal by Löwdin's method, and our own script averages over energy, so counts and shares are approximate.", "A shell's centre is the mean energy of the middle 80% of its filled states, over all its element's atoms, and its marks are the means around their 10% and 90% points. Its count includes its share of the bonds, so a formally empty shell has one too.", "What a shell has below the lowest energy that is counted, as in the 2s bands of N, O and F, is left out, so its count can be short.", "Energies are from the valence-band top, and states are counted down to −12 eV. A shell may have gaps between its marks, so its centre is a mean and needn't be a level. Weight in a distant band can pull a mark far out, and the centre too.", "The U lowers the filled states of the shell that it acts on and raises the empty ones, so these figures depend on its size.", "The shares of the highest filled and the lowest empty state are means over any states that are degenerate with them. Those within 0.3 eV can differ, since a flatter band nearby can outweigh that state.", "The remaining notes are on the crystal's structure and ground state.", "In our tests on oxides of divalent Mn or Ni, the gap in r²SCAN with a U was mostly too narrow, by up to 1.8 eV.", "r²SCAN+U can choose the wrong magnetic order, or give one to a crystal that really has none."], "caution": "Some of these results are doubtful; see the notes after them.", "structure": {"cell": {"a": 6.312, "b": 5.343, "c": 4.968}, "sites": [["Li", "4b", 0.2492, 0.1691, 0], ["Mn", "2a", 0, 0.3297, 0.4971], ["Si", "2a", 0, 0.6793, 0.0071], ["O", "2a", 0, 0.3839, 0.913], ["O", "2a", 0, 0.6875, 0.3365], ["O", "4b", 0.2118, 0.8212, 0.8932]], "relaxed_in": "r²SCAN+U (U = 1.7 eV on Mn)", "starting_structure": "a measured one from the Crystallography Open Database"}, "values": {"filled_shells": {"Mn 3d": {"electrons_per_atom": 5.2, "centre_eV": -1.94, "lower_mark_eV": -4.5, "upper_mark_eV": -0.2}, "Si 3p": {"electrons_per_atom": 0.9, "centre_eV": -4.75, "lower_mark_eV": -5.3, "upper_mark_eV": -2.8}, "O 2p": {"electrons_per_atom": 5.3, "centre_eV": -3.19, "lower_mark_eV": -5.6, "upper_mark_eV": -1.2}}, "shares_within_0.3_eV_of_the_valence_band_top_percent": {"Mn 3d": 49, "O 2p": 46, "Si 3p": 1, "the rest": 3}, "shares_within_0.3_eV_of_the_conduction_band_bottom_percent": {"O 2p": 4, "Mn 3d": 2, "the rest": 94}, "shares_of_the_highest_filled_state_percent": {"Mn 3d": 50, "O 2p": 46, "the rest": 3}, "shares_of_the_lowest_empty_state_percent": {"O 2p": 2, "Mn 3d": 2, "the rest": 97}}, "ground_state": {"method": "r²SCAN+U", "program": "our DFT code", "energy_above_hull_meV_per_atom": 0, "magnetic_order": "antiferromagnetic"}, "notes_on_the_results": {"notes": ["The rest of the states lies in shells that aren't named, such as most elements' outer s, or in no orbital, as between the atoms. At the conduction-band bottom it is so large that the named shells are a poor description. Most metals' empty p shells aren't projected on, so their neighbours' counts and shares take in part of that weight."]}, "run_times": {"this_property": ["Our DFT code, r²SCAN+U single point with density of states (32 atoms, 4×4×4 k-mesh, 9×9×9 k-mesh for the density of states, spin-polarised): 2.4 min on 16 vCPUs (AMD EPYC)."]}}